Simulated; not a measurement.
{"series": "Core levels after adsorption of HfCl4 on TiN(111)", "what_changes": "how the surface is ended", "about": "These values are gathered from the members' own records, and the series may have further members that aren't given here. A pair of members is compared in the methods that have both. The methods disagree on it if two put it in opposite orders, each by more than any stated margin, and it's otherwise too close to tell if one is within that margin. Signs are counted likewise. A percentage is null where the mean size is within the margin. Agreement between methods doesn't show that they're right.", "quantities": [{"quantity": "Hf 4f7/2 binding energy from the Fermi level, in eV", "methods_and_checks": ["Plane-wave PAW DFT in VASP 6.6.1, as the difference of total energies with and without a core hole, corrected on a surface for the hole's periodic images. Each functional takes the same structure, which r²SCAN+rVV10 in our DFT code relaxed, mostly from a learned potential's proposal. Each element's binding energies are tied to one measured line, so the functionals' agreement on their size shows little, and it's their changes between members that test them. The runs have a frozen core, and on our test molecules r²SCAN's 2p shifts of Al, Si, P and S were on average 6 to 7% larger than all-electron PySCF's, by up to 0.6 eV, and some metals' were off by as large a share or more. A small shift whose initial- and final-state parts nearly cancel can be off by a larger one. A member with unlike atoms of an element gives the sort that its note names. Unless the quantity names an element, that atom can be of another element from one member to the next, as the one that binds comes first. Outside metals each face has its own zero, its vacuum level, so a change of binding energy between faces includes that of their potentials, and spectra wouldn't show it as it stands. Members can differ in their site and coverage, and their own records have the known errors."], "members": [{"member": "TiN(111), with a full layer of NH in the places of the next N", "note": "4f7/2 of Hf in HfCl4, bonded to 4 Cl, and to 2 N of the surface; its sort is unchecked against measurements", "r²SCAN": 16.65, "RPBE": 16.37, "PBEsol": 16.25}, {"member": "TiN(111), with a full layer of O in the places of the next N, and H on one O in three", "note": "4f7/2 of Hf in HfCl4, bonded to 4 Cl, and to O of the surface; its sort is unchecked against measurements", "r²SCAN": 16.91, "RPBE": 16.66, "PBEsol": 16.52}], "agreement": {"margin": 0.1, "all methods": {"on_each_member's_sign": {"agree": 2, "disagree": 0}, "on_each_pair's_order": {"agree": 1, "disagree": 0}}, "RPBE against r²SCAN": {"on_each_member's_sign": {"agree": 2, "disagree": 0}, "on_each_pair's_order": {"agree": 1, "disagree": 0}, "mean_difference": -0.265, "mean_absolute_difference_as_percent_of_the_mean_size": 1.6, "mean_absolute_difference_in_changes_between_members_as_percent_of_their_mean_size": 11.5}, "PBEsol against r²SCAN": {"on_each_member's_sign": {"agree": 2, "disagree": 0}, "on_each_pair's_order": {"agree": 1, "disagree": 0}, "mean_difference": -0.395, "mean_absolute_difference_as_percent_of_the_mean_size": 2.4, "mean_absolute_difference_in_changes_between_members_as_percent_of_their_mean_size": 3.8}}}, {"quantity": "shift from free HfCl4's Hf bonded to 4 Cl, in eV", "methods_and_checks": ["Plane-wave PAW DFT in VASP 6.6.1, as the difference of total energies with and without a core hole, corrected on a surface for the hole's periodic images. Each functional takes the same structure, which r²SCAN+rVV10 in our DFT code relaxed, mostly from a learned potential's proposal. Each element's binding energies are tied to one measured line, so the functionals' agreement on their size shows little, and it's their changes between members that test them. The runs have a frozen core, and on our test molecules r²SCAN's 2p shifts of Al, Si, P and S were on average 6 to 7% larger than all-electron PySCF's, by up to 0.6 eV, and some metals' were off by as large a share or more. A small shift whose initial- and final-state parts nearly cancel can be off by a larger one. A member with unlike atoms of an element gives the sort that its note names. Unless the quantity names an element, that atom can be of another element from one member to the next, as the one that binds comes first. Outside metals each face has its own zero, its vacuum level, so a change of binding energy between faces includes that of their potentials, and spectra wouldn't show it as it stands. Members can differ in their site and coverage, and their own records have the known errors."], "members": [{"member": "TiN(111), with a full layer of NH in the places of the next N", "note": "4f7/2 of Hf in HfCl4, bonded to 4 Cl, and to 2 N of the surface; counted from free HfCl4's Hf bonded to 4 Cl; its sort is unchecked against measurements", "r²SCAN": -5.18, "RPBE": -5.16, "PBEsol": -5.1}, {"member": "TiN(111), with a full layer of O in the places of the next N, and H on one O in three", "note": "4f7/2 of Hf in HfCl4, bonded to 4 Cl, and to O of the surface; counted from free HfCl4's Hf bonded to 4 Cl; its sort is unchecked against measurements", "r²SCAN": -3.88, "RPBE": -3.91, "PBEsol": -3.81}], "agreement": {"margin": 0.1, "all methods": {"on_each_member's_sign": {"agree": 2, "disagree": 0}, "on_each_pair's_order": {"agree": 1, "disagree": 0}}, "RPBE against r²SCAN": {"on_each_member's_sign": {"agree": 2, "disagree": 0}, "on_each_pair's_order": {"agree": 1, "disagree": 0}, "mean_difference": -0.005, "mean_absolute_difference_as_percent_of_the_mean_size": 0.6, "mean_absolute_difference_in_changes_between_members_as_percent_of_their_mean_size": 3.8}, "PBEsol against r²SCAN": {"on_each_member's_sign": {"agree": 2, "disagree": 0}, "on_each_pair's_order": {"agree": 1, "disagree": 0}, "mean_difference": 0.075, "mean_absolute_difference_as_percent_of_the_mean_size": 1.7, "mean_absolute_difference_in_changes_between_members_as_percent_of_their_mean_size": 0.8}}}, {"quantity": "Cl 2p3/2 binding energy from the Fermi level, in eV", "methods_and_checks": ["Plane-wave PAW DFT in VASP 6.6.1, as the difference of total energies with and without a core hole, corrected on a surface for the hole's periodic images. Each functional takes the same structure, which r²SCAN+rVV10 in our DFT code relaxed, mostly from a learned potential's proposal. Each element's binding energies are tied to one measured line, so the functionals' agreement on their size shows little, and it's their changes between members that test them. The runs have a frozen core, and on our test molecules r²SCAN's 2p shifts of Al, Si, P and S were on average 6 to 7% larger than all-electron PySCF's, by up to 0.6 eV, and some metals' were off by as large a share or more. A small shift whose initial- and final-state parts nearly cancel can be off by a larger one. A member with unlike atoms of an element gives the sort that its note names. Unless the quantity names an element, that atom can be of another element from one member to the next, as the one that binds comes first. Outside metals each face has its own zero, its vacuum level, so a change of binding energy between faces includes that of their potentials, and spectra wouldn't show it as it stands. Members can differ in their site and coverage, and their own records have the known errors."], "members": [{"member": "TiN(111), with a full layer of NH in the places of the next N", "note": "2p3/2 of Cl in HfCl4, bonded to Hf; its sort is unchecked against measurements", "r²SCAN": 198.06, "RPBE": 198.03, "PBEsol": 198.08}, {"member": "TiN(111), with a full layer of O in the places of the next N, and H on one O in three", "note": "2p3/2 of Cl in HfCl4, bonded to Hf; its sort is unchecked against measurements", "r²SCAN": 198.7, "RPBE": 198.68, "PBEsol": 198.69}], "agreement": {"margin": 0.1, "all methods": {"on_each_member's_sign": {"agree": 2, "disagree": 0}, "on_each_pair's_order": {"agree": 1, "disagree": 0}}, "RPBE against r²SCAN": {"on_each_member's_sign": {"agree": 2, "disagree": 0}, "on_each_pair's_order": {"agree": 1, "disagree": 0}, "mean_difference": -0.025, "mean_absolute_difference_as_percent_of_the_mean_size": 0.0, "mean_absolute_difference_in_changes_between_members_as_percent_of_their_mean_size": 1.6}, "PBEsol against r²SCAN": {"on_each_member's_sign": {"agree": 2, "disagree": 0}, "on_each_pair's_order": {"agree": 1, "disagree": 0}, "mean_difference": 0.005, "mean_absolute_difference_as_percent_of_the_mean_size": 0.0, "mean_absolute_difference_in_changes_between_members_as_percent_of_their_mean_size": 4.7}}}, {"quantity": "shift from free HfCl4's Cl bonded to Hf, in eV", "methods_and_checks": ["Plane-wave PAW DFT in VASP 6.6.1, as the difference of total energies with and without a core hole, corrected on a surface for the hole's periodic images. Each functional takes the same structure, which r²SCAN+rVV10 in our DFT code relaxed, mostly from a learned potential's proposal. Each element's binding energies are tied to one measured line, so the functionals' agreement on their size shows little, and it's their changes between members that test them. The runs have a frozen core, and on our test molecules r²SCAN's 2p shifts of Al, Si, P and S were on average 6 to 7% larger than all-electron PySCF's, by up to 0.6 eV, and some metals' were off by as large a share or more. A small shift whose initial- and final-state parts nearly cancel can be off by a larger one. A member with unlike atoms of an element gives the sort that its note names. Unless the quantity names an element, that atom can be of another element from one member to the next, as the one that binds comes first. Outside metals each face has its own zero, its vacuum level, so a change of binding energy between faces includes that of their potentials, and spectra wouldn't show it as it stands. Members can differ in their site and coverage, and their own records have the known errors."], "members": [{"member": "TiN(111), with a full layer of NH in the places of the next N", "note": "2p3/2 of Cl in HfCl4, bonded to Hf; counted from free HfCl4's Cl bonded to Hf; its sort is unchecked against measurements", "r²SCAN": -5.63, "RPBE": -5.61, "PBEsol": -5.52}, {"member": "TiN(111), with a full layer of O in the places of the next N, and H on one O in three", "note": "2p3/2 of Cl in HfCl4, bonded to Hf; counted from free HfCl4's Cl bonded to Hf; its sort is unchecked against measurements", "r²SCAN": -3.95, "RPBE": -3.99, "PBEsol": -3.89}], "agreement": {"margin": 0.1, "all methods": {"on_each_member's_sign": {"agree": 2, "disagree": 0}, "on_each_pair's_order": {"agree": 1, "disagree": 0}}, "RPBE against r²SCAN": {"on_each_member's_sign": {"agree": 2, "disagree": 0}, "on_each_pair's_order": {"agree": 1, "disagree": 0}, "mean_difference": -0.01, "mean_absolute_difference_as_percent_of_the_mean_size": 0.6, "mean_absolute_difference_in_changes_between_members_as_percent_of_their_mean_size": 3.6}, "PBEsol against r²SCAN": {"on_each_member's_sign": {"agree": 2, "disagree": 0}, "on_each_pair's_order": {"agree": 1, "disagree": 0}, "mean_difference": 0.085, "mean_absolute_difference_as_percent_of_the_mean_size": 1.8, "mean_absolute_difference_in_changes_between_members_as_percent_of_their_mean_size": 3.0}}}]}